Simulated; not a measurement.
{"formula": "SrAg4As2", "space_group": "R-3m", "property": "plasma frequency and Fermi velocity", "method": {"name": "r²SCAN", "program": "The DFT code and BoltzTraP2 26.3.1", "known_error": "In our tests on 28 metals, its plasma frequencies missed the measured ones by 13% in the median and were mostly too high, most of all in the magnets Fe and FeSn, at 1.7 and 2.6 times the measured."}, "notes": ["BoltzTraP2 interpolated the bands from 1030 irreducible k-points. The sums over the Fermi surface are at 300 K, without spin–orbit coupling. The plasma frequency is Drude's, unscreened. All electrons are taken to have one mean free path λ, which isn't calculated. Correlations that make electrons heavier are left out."], "caution": "Some of these results are doubtful; see the notes after them.", "structure": {"cell": {"a": 4.576, "c": 24.315}, "sites": [["Sr", "3a", 0, 0, 0], ["Ag", "6c", 0, 0, 0.1457], ["Ag", "6c", 0, 0, 0.4309], ["As", "6c", 0, 0, 0.2562]], "relaxed_in": "r²SCAN", "starting_structure": "a guess, made by putting other elements into another crystal's structure, and relaxing or resizing it with learned potentials"}, "values": {"plasma_frequency_eV": 1.35, "rms_fermi_velocity_1e5_m_per_s": 4.25, "resistivity_times_mean_free_path_1e-16_ohm_m2": 121, "lowest_plasma_frequency_eV": 1.34, "highest_plasma_frequency_eV": 1.36, "resistivity_times_mean_free_path_along_best_axis_1e-16_ohm_m2": 112, "resistivity_times_mean_free_path_along_worst_axis_1e-16_ohm_m2": 143}, "ground_state": {"method": "r²SCAN", "program": "dft", "energy_above_hull_meV_per_atom": 24, "magnetic_order": "none"}, "notes_on_the_results": {"notes": ["The plasma frequency is 1.36 eV in the ab plane and 1.34 along c, with a root mean square of 1.35. On their own k-mesh, these sums have 0.081 states per eV and atom at the Fermi level.", "The resistivity times λ is 112 × 10⁻¹⁶ Ω m² in the ab plane and 143 along c, with a harmonic mean of 121.", "In this method it has few carriers, whose number rests on a slight overlap of the bands, so these figures are only rough.", "The remaining notes are on the crystal's structure and ground state.", "Another structure of this formula, one from Alexandria in space group P4_2/mnm, lies 17 meV per atom below the crystal."]}, "run_times": {"this_property": ["r²SCAN single point with band energies, 2 runs (7 atoms, 392 k-points): 32 s (bands at 58 k-points) and 49 s (bands at 144 k-points) on 4 vCPUs (Intel Xeon).", "r²SCAN single point with band energies, 5 runs (7 atoms, 392 k-points): from 9 s to 35 s (both of those: bands at 320 k-points) on 16 vCPUs, summing to 97 s.", "BoltzTraP2, band interpolation and Boltzmann transport, 4 runs (7 atoms, 3 bands): from 4 s (58 irreducible k-points) to 6 s (1,030 irreducible k-points) on 4 vCPUs (AMD EPYC), summing to 18 s.", "Together these used 32 vCPU-minutes."]}}